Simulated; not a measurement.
{"formula": "Ca2ZrO4", "space_group": "Pbam", "property": "point defect", "of": {"defect": "Al on Zr's site"}, "method": {"name": "HSE06 supercell at one k-point, with the atoms held where r²SCAN left them after a search in PBEsol, and corrected for its size", "program": "VASP 6.6.1, with our DFT code for the band gap and the permittivities, and pydefect 0.10.1 for the correction", "known_error": "Only two deep acceptors' levels were checked, which were 0.06 and 0.13 eV deeper than measured; it binds localised holes less deeply than our study in r²SCAN, by up to 2 eV in the widest gaps."}, "notes": ["Charges from +1 to −1 were calculated, in a supercell of 84 atoms whose images lie 11.4 Å apart. There, at one mean-value k-point, away from Γ, VASP relaxed ten defect structures with PBEsol, and then, with r²SCAN, the best at each charge that the defect held. A relaxation stops, often at its first step in the second functional, once it is predicted to gain under 4 meV more in the first or 8 meV in the second, and that gain is counted. One that runs out of steps may have up to 50 meV left. The size correction (after Kumagai and Oba) uses a static permittivity of 13 to 25 by axis.", "This Al has no valence electron left to give once the defect's charge is −1, so at +1 the further holes are on the host's atoms. Only the nearest neighbours are listed, so longer bonds may be left out.", "The remaining notes are on the crystal's structure and ground state.", "The gap in r²SCAN is typically 20 to 30% too narrow, by our tests."], "caution": "Some of these results are doubtful; see the notes after them.", "structure": {"cell": {"a": 5.716, "b": 9.854, "c": 3.289}, "sites": [["Ca", "4g", 0.0667, 0.3197, 0], ["Zr", "2b", 0, 0, 0.5], ["O", "4g", 0.2293, 0.0439, 0], ["O", "4h", 0.1389, 0.8055, 0.5]], "relaxed_in": "r²SCAN", "starting_structure": "a calculated one from the Open Quantum Materials Database"}, "values": {"host_band_gap_eV": 5.46, "stable_charges": [1, -1], "transition_levels": [{"charges": "+1/-1", "above_valence_band_eV": 1.03, "below_conduction_band_eV": 4.44}]}, "ground_state": {"method": "r²SCAN", "program": "our DFT code", "energy_above_hull_meV_per_atom": 0, "magnetic_order": "none"}, "notes_on_the_results": {"notes": ["VASP then ran HSE06 on four of the defect's structures and on the perfect cell, with the atoms held. Those are the states that were stable in r²SCAN or might become so, and the hybrid hasn't tested any other charge. The valence-band top is the perfect cell's highest level, moved by r²SCAN's step from its k-point to the true top, and the gap of 5.5 eV is HSE06's by our DFT code.", "As the Fermi level rises through the gap, the defect's charge goes from +1 to −1. (+1/−1) lies 1.03 eV above the valence-band top and 4.44 eV below the conduction-band bottom. It takes more than one electron at once (negative U), and there the charge 0 lies 0.11 eV higher.", "Counting from the valence-band top, the study from r²SCAN's energies, in the same gap, has (+1/0) unsettled at 0.49 eV; (0/−1) at 1.30 eV. That study's energy at a charge of 0 isn't plain r²SCAN's, whose self-interaction tends to spread a carrier. The trapped hole's energy is taken from its orbital, as calculated in the same structure without that carrier.", "At a charge of −1, it has 6 O at 1.89 to 2.12 Å, where Zr had 6 O at 2.07 to 2.15 Å. At a charge of +1, it has 6 O at 1.79 to 2.13 Å, where Zr had 6 O at 2.07 to 2.15 Å, and lies 0.3 Å off the site, and 2 O atoms have moved 0.7 Å towards the defect's site, and two O have formed a bond of 1.55 Å.", "With self-interaction taken out, the study in r²SCAN traps a hole 1.30 eV from the valence-band top, at a charge of 0. Methods can differ by half an eV or more on such a carrier, even on one structure.", "HSE06 often makes so wide a gap too narrow, by a few tenths of an eV or, in the widest, by over 2 eV, so levels may lie further from one edge or both than is given, and one just inside the true gap may be missed.", "The remaining notes are on the crystal's structure and ground state.", "Learned potentials relaxed some other structures of this formula and put them higher, and DFT didn't calculate them, so one may still be lower."]}, "run_times": {"this_property": ["Our DFT code, r²SCAN single point (14 atoms, 60 k-points): 12 s on 4 vCPUs (Intel Xeon Platinum 8259CL).", "Our DFT code, HSE06 single point with band energies (14 atoms, 30 k-points, bands at 1 k-point): 30 s on 16 vCPUs (AMD EPYC).", "Our DFT code, r²SCAN single point with band energies (14 atoms, 135 k-points, bands at 4 k-points): 13 s on 4 vCPUs (Intel Xeon 6975P-C).", "Our DFT code, r²SCAN DFPT Γ-point phonons, permittivity and Born charges with their ground state (14 atoms, 60 k-points, further k-points of its own for the field's response): 68 s on 4 vCPUs (Intel Xeon 6975P-C).", "pydefect, finite-size charge corrections, 18 runs: 2 to 5 s each on 4 vCPUs (AMD EPYC), summing to 46 s.", "Its runs, timed or not, include those on the perfect crystal, and the semilocal search for the defect's structures."]}}